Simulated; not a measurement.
{"formula": "GaP", "space_group": "P6_3mc", "property": "spontaneous polarisation and its reversal", "method": {"name": "r²SCAN, with a search for a non-polar structure from which the Berry phase could be followed, at 0 K", "program": "The DFT code, with our own scripts for that search"}, "notes": ["The reference was relaxed with its symmetry held, and is given with its own axes, origin and order of sites.", "The remaining notes are on the crystal's structure and ground state.", "The gap in r²SCAN is typically 20 to 30% too narrow, by our tests."], "caution": "Some of these results are doubtful; see the notes after them.", "values": {"spontaneous_polarisation_μC_per_cm2": null, "switching_barrier_upper_bound_meV_per_atom": null, "polar_well_depth_upper_bound_meV_per_atom": null, "ideal_switching_field_upper_bound_MV_per_cm": null, "reference_energy_above_the_crystal_meV_per_atom": 401, "reference_structure": {"space_group": "P6_3/mmc", "cell": {"a": 3.996, "c": 5.924}, "sites": [["Ga", "2c", "1/3", "2/3", 0.25], ["P", "2d", "1/3", "2/3", 0.75]]}}, "structure": {"cell": {"a": 3.843, "c": 6.334}, "sites": [["Ga", "2b", "1/3", "2/3", 0], ["P", "2b", "1/3", "2/3", 0.3739]], "relaxed_in": "r²SCAN", "starting_structure": "a calculated one from the Open Quantum Materials Database"}, "ground_state": {"method": "r²SCAN", "program": "dft", "energy_above_hull_meV_per_atom": 10, "magnetic_order": "none"}, "notes_on_the_results": {"notes": ["No polarisation or barrier is given. The reference is a non-polar structure halfway to the reversed crystal, but it has no gap, or one under 0.15 eV, in r²SCAN (whose gaps are usually too narrow). Routes that move the atoms far, as a large turn of a group does, or that shear the cell much, as sliding layers do, aren't tried.", "The reference lies so high that it says little of how firmly the crystal is polar, and no depth is given for the polar well.", "The remaining notes are on the crystal's structure and ground state.", "The crystal lies 10 meV per atom above another structure of this formula, a measured one (COD 9008846) in space group F-43m."], "on_the_method": {"known_error": "In our tests on eight crystals a second program repeated the reference's energy within about 4 meV per atom, but those references all had sound paths to their crystals, and lay less than 200 meV per atom above them."}}, "run_times": {"this_property": ["r²SCAN relaxation, 2 runs (4 atoms): 25 s (144 k-points, 13 steps) and 26 s (700 k-points, 7 steps) on 4 vCPUs (AMD EPYC).", "r²SCAN relaxation (4 atoms, 3,468 k-points, 5 steps): 10 s on 16 vCPUs (AMD EPYC).", "Together these used 6.1 vCPU-minutes."]}}